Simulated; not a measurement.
{"formula": "SnBi2Se", "space_group": "P2_1/m", "property": "Mössbauer parameters", "of": {"nucleus": "119Sn"}, "method": {"name": "r²SCAN+rVV10", "program": "dft", "known_error": "In our tests its isomer shifts missed 27 measured ones by 0.12 mm/s on average, and its splittings were typically a quarter off, and too large for tin(II)."}, "notes": ["The parameters are for atoms at rest. Velocities are for the γ ray of 23.87 keV. The splitting has the sign of eQVzz, for the excited level's tabulated quadrupole moment Q of −132 mb (Stone, IAEA, INDC(NDS)-0833, 2021).", "The isomer shift is against CaSnO₃ or SnO₂, from the density at the nucleus by a straight line that is fitted to the measured shifts of 27 sites. How well it ranks similar crystals hasn't been tested.", "Spin–orbit coupling is left out, which can move the gradients at and beside Sn and Bi. In our tests it moved some heavy elements' by next to nothing, and Bi's in Bi₂Se₃ by over half."], "structure": {"cell": {"a": 4.536, "b": 4.391, "c": 12.486, "beta": 91.86}, "sites": [["Sn", "2e", 0.1827, 0.25, 0.1162], ["Bi", "2e", 0.7221, 0.25, 0.3524], ["Bi", "2e", 0.7726, 0.25, 0.5961], ["Se", "2e", 0.2258, 0.25, 0.8988]], "relaxed_in": "r²SCAN+rVV10", "starting_structure": "a calculated one from the Alexandria database"}, "values": {"sites": {"Sn": {"isomer_shift_mm_per_s": 3.38, "quadrupole_splitting_mm_per_s": 1.19, "Vzz_1e21_V_per_m2": -14.3, "asymmetry": 0.04, "Vzz_axis": "at 19° to its shortest bond (to Se)"}}}, "ground_state": {"method": "r²SCAN+rVV10", "program": "dft", "energy_above_hull_meV_per_atom": 85, "magnetic_order": "none"}, "notes_on_the_results": {"notes": ["By Löwdin's projections, Sn's valence shell holds 1.85 s and 1.81 p electrons, of which the p orbital along the axis of Vzz holds 0.70 electrons, and the two across it 0.56 each on average. These counts move charge from anions to cations, so they compare only between sites with like neighbours, and to about 0.03 electron. In our tests an imbalance of under 0.2 electron followed the gradient poorly. In a few test crystals an s electron was worth about +3.6 mm/s of shift, and a p electron −0.4."]}, "run_times": {"this_property": ["r²SCAN+rVV10 single point with electric field gradients, 2 runs (8 atoms): 19 s (756 k-points) and 47 s (1,620 k-points) on 16 vCPUs.", "r²SCAN+rVV10 single point (8 atoms, 378 k-points): 20 s on 16 vCPUs (Intel Xeon).", "Together these used 23 vCPU-minutes."]}}